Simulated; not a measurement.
{"formula": "TlAgSr2I6", "space_group": "R3", "property": "relaxed structure and formation energy", "method": {"name": "r²SCAN+rVV10", "program": "our DFT code"}, "notes": ["A learned potential took the relaxation's first steps, and DFT finished it. No distortion of lower symmetry was looked for, except any that an order of spins or orbitals brings, so the crystal may be unstable against one.", "The values with spin–orbit coupling rest on a further run, with no atom moved. All the others leave it out. In our tests on six compounds, our DFT code and VASP differed by 0.01 eV per atom on average in the coupling's effect on the formation energy.", "The hull is built from a list of measured and predicted phases of these elements, in the same method. Most of those were relaxed by a learned potential and then loosely by DFT, which in a few left the potential's cell as it was.", "In our tests the cohesive energies of 22 transition metals missed by 0.4 eV per atom on average, and a compound carries its elements' errors in proportion.", "Without spin–orbit coupling, which lowers free atoms of Tl, Pb, Bi and Po, the cohesive energy is too high.", "A label such as Sr1 counts that element's sites, in the structure's order.", "Our list of phases has no other structure of this formula, so none was compared.", "r²SCAN+rVV10 puts Cu's and Ag's filled d levels too high, so such a compound's gap is typically 1 to 2 eV too narrow, and can close.", "With spin–orbit coupling a gap in r²SCAN+rVV10 is usually too narrow, so it needn't be nearer the real one than the gap without."], "values": {"formation_energy_eV_per_atom": -1.313, "energy_above_hull_meV_per_atom": 62, "cohesive_energy_eV_per_atom": 3.13, "band_gap_eV": 3.14, "gap_is_direct": false, "least_direct_gap_eV": 3.45, "density_g_per_cm3": 4.91, "volume_Å3_per_atom": 42.21, "magnetic_order": "none", "formation_energy_with_spin_orbit_eV_per_atom": -1.282, "band_gap_with_spin_orbit_eV": 2.97, "least_direct_gap_with_spin_orbit_eV": 3.22, "dimensions_of_bonding": 3, "is_polar": true, "nearest_neighbours_Å": {"Ag–I": 3.05, "Sr–I": 3.24, "Tl–I": 3.34}, "neighbours": {"Tl": "6 I (3 at 3.34 and 3 at 3.53 Å) [TlI₆ octahedron, angles 84 to 98°]", "Ag": "6 I (3 at 3.05 and 3 at 3.09 Å) [AgI₆ octahedron, angles 86 to 93°]", "Sr1": "6 I (3 at 3.27 and 3 at 3.30 Å) [SrI₆ octahedron, angles 80 to 97°]", "Sr2": "6 I (3 at 3.24 and 3 at 3.30 Å) [SrI₆ octahedron, angles 82 to 95°]", "I1": "1 Ag at 3.05 Å, 2 Sr at 3.27 and 3.30 Å and 1 Tl at 3.53 Å", "I2": "1 Ag at 3.09 Å, 2 Sr at 3.24 and 3.30 Å and 1 Tl at 3.34 Å"}, "lowest_mixture_of_other_formulas": [{"formula": "TlSr2I5", "space_group": "P2_1/c", "share_of_atoms": 0.8, "formation_energy_eV_per_atom": -1.652, "structure_is_from": "the Materials Project"}, {"formula": "AgI", "space_group": "P6_3mc", "share_of_atoms": 0.2, "formation_energy_eV_per_atom": -0.269, "structure_is_from": "the Materials Project"}], "energy_above_that_mixture_meV_per_atom": 62}, "structure": {"cell": {"a": 8.097, "c": 22.304}, "sites": [["Tl", "3a", 0, 0, 0], ["Ag", "3a", 0, 0, 0.4917], ["Sr", "3a", 0, 0, 0.3073], ["Sr", "3a", 0, 0, 0.8164], ["I", "9b", 0.0139, 0.3544, 0.233], ["I", "9b", 0.0135, 0.7055, 0.4067]], "relaxed_in": "r²SCAN+rVV10", "before_relaxation": {"source": "a calculated one from the Alexandria database", "space_group": "R3", "cell": {"a": 8.258, "c": 22.557}, "sites": [["Tl", "3a", 0, 0, 0], ["Ag", "3a", 0, 0, 0.4918], ["Sr", "3a", 0, 0, 0.3034], ["Sr", "3a", 0, 0, 0.8115], ["I", "9b", 0.0066, 0.351, 0.2298], ["I", "9b", 0.0171, 0.7128, 0.4038]]}}, "notes_on_the_results": {"notes": ["Through its 6 I, Tl shares a face with 1 Sr, edges with 3 Sr, and corners with 6 Ag and 3 Sr. Through its 6 I, Ag shares a face with 1 Sr, edges with 3 Sr, and corners with 6 Tl and 3 Sr. Through its 6 I, Sr1 shares a face with 1 Ag, edges with 3 Tl, and corners with 3 Ag and 6 Sr (Sr–I–Sr 126 to 138°). Through its 6 I, Sr2 shares a face with 1 Tl, edges with 3 Ag, and corners with 3 Tl and 6 Sr (Sr–I–Sr 126 to 138°).", "The formation energy is relative to hcp Tl, fcc Ag, fcc Sr (ferromagnetic in r²SCAN+rVV10, unlike the real metal; the moments lower that metal by about 8 meV per Sr atom) and solid I₂.", "No moments survive from a start with parallel spins.", "The band gap is indirect, from the zone-boundary point k = (0, 0.5, 1) to the zone-boundary point k = (0, 0, 1.5). The least direct gap lies at a point near k = (0.66, −0.39, 0.25). Here k is in the reciprocal axes of the conventional cell."], "on_the_method": {"known_error": "On compounds with a large volume per atom in our tests, it missed measured formation enthalpies by 0.06 eV per atom and volumes by 1.7% on average. Its competing phases and elements may have used any of our builds. Put on one zero, their energies agreed within 0.13 meV per atom in nine of ten, but about one magnetic run in fifty ended in another state."}}, "run_times": {"relaxation_and_ground_state": ["The learned potential PET-MAD, first guess at the structure, which DFT may not use (10 atoms): 17 s on 4 vCPUs (AMD EPYC).", "Our DFT code, r²SCAN+rVV10 single point, 2 runs (10 atoms): 14 s (16 k-points) and 30 s (25 k-points, spin-polarised) on 4 vCPUs (Intel Xeon).", "Our DFT code, r²SCAN+rVV10 relaxation (10 atoms, 25 k-points, 5 steps): 26 s on 4 vCPUs (Intel Xeon).", "Our DFT code, r²SCAN+rVV10 relaxation (10 atoms, 100 k-points, 2 steps): 15 s on 16 vCPUs (Intel Xeon).", "Our DFT code, r²SCAN+rVV10 single point with band energies, 2 runs (10 atoms, 25 k-points): 14 s (bands at 44 k-points) and 22 s (bands at 77 k-points) on 16 vCPUs (Intel Xeon).", "Our DFT code, r²SCAN+rVV10 single point with band energies (10 atoms, 25 k-points, bands at 15 k-points): 31 s on 4 vCPUs (Intel Xeon).", "Our DFT code, r²SCAN+rVV10+SOC single point with band energies, 2 runs (10 atoms, 16 k-points): 9 s (bands at 10 k-points) and 21 s (with a search for the band edges over many further k-points) on 16 vCPUs.", "Together these used 29 vCPU-minutes."]}}